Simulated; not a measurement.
{"formula": "RbK(NO3)2", "space_group": "C2/c", "property": "electric field gradients and quadrupole couplings", "method": {"name": "r²SCAN", "program": "dft", "known_error": "In our tests on 74 crystals, 83 quadrupole couplings of various elements lay typically 10% from the measured ones, and within 25% four times in five, though small ones can be far off."}, "notes": ["The gradients are for atoms at rest. Vzz is the tensor's principal value of largest size. A coupling is the size of eQVzz/h, for the isotope's tabulated quadrupole moment Q (Stone, IAEA, INDC(NDS)-0833, 2021). A site's number counts its element's sites in the structure's order.", "The remaining notes are on the crystal's structure and ground state.", "The gap in r²SCAN is typically 20 to 30% too narrow, by our tests."], "caution": "Some of these results are doubtful; see the notes after them.", "structure": {"cell": {"a": 9.031, "b": 10.976, "c": 7.353, "beta": 110}, "sites": [["Rb", "4e", 0, 0.141, 0.25], ["K", "4e", 0, 0.6033, 0.25], ["N", "8f", 0.2432, 0.3778, 0.2816], ["O", "8f", 0.1162, 0.3787, 0.1414], ["O", "8f", 0.182, 0.2196, 0.6671], ["O", "8f", 0.2062, 0.0255, 0.6271]], "relaxed_in": "r²SCAN", "starting_structure": "a calculated one from the Alexandria database"}, "values": {"sites": {"Rb": {"Vzz_1e21_V_per_m2": -1.64, "asymmetry": 0.3, "isotope": "87Rb", "quadrupole_coupling_size_MHz": 5.3, "highest_NQR_line_MHz": 2.69}, "K": {"Vzz_1e21_V_per_m2": -0.5, "asymmetry": 0.97, "isotope": "39K", "quadrupole_coupling_size_MHz": 0.723, "highest_NQR_line_MHz": 0.415}, "N": {"Vzz_1e21_V_per_m2": -0.119, "asymmetry": 0.51, "Vzz_axis": "at 79° to its shortest bond (to O)", "isotope": "14N", "quadrupole_coupling_size_MHz": 0.059, "highest_NQR_line_MHz": 0.052}, "O1": {"Vzz_1e21_V_per_m2": 21.7, "asymmetry": 0.85, "isotope": "17O", "quadrupole_coupling_size_MHz": 13.4, "highest_NQR_line_MHz": 3.64}, "O2": {"Vzz_1e21_V_per_m2": 21.6, "asymmetry": 0.87, "isotope": "17O", "quadrupole_coupling_size_MHz": 13.4, "highest_NQR_line_MHz": 3.62}, "O3": {"Vzz_1e21_V_per_m2": 21.8, "asymmetry": 0.85, "isotope": "17O", "quadrupole_coupling_size_MHz": 13.5, "highest_NQR_line_MHz": 3.65}}}, "ground_state": {"method": "r²SCAN", "program": "dft", "energy_above_hull_meV_per_atom": 8, "magnetic_order": "none"}, "notes_on_the_results": {"notes": ["By Löwdin's projections, N's p orbital along the axis of Vzz holds 1.15 electrons, and the two across it 0.99 each on average. These counts move charge from anions to cations, so they compare only between sites with like neighbours, and to about 0.03 electron. In our tests an imbalance of under 0.2 electron followed the gradient poorly.", "Where the asymmetry is near 1, Vzz's sign and axis say little."]}, "run_times": {"this_property": ["r²SCAN single point with electric field gradients (20 atoms, 120 k-points): 9 s on 16 vCPUs (Intel Xeon).", "r²SCAN single point (20 atoms, 120 k-points): 15 s on 16 vCPUs (Intel Xeon).", "Together these used 6.4 vCPU-minutes."]}}